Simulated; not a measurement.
{"material": "amorphous SiO₂/largely crystalline HfO₂ with an oxide layer of 50% Nb and 50% Zr", "family": "dipole layers between amorphous silica and largely crystalline hafnia", "design": {"dopant": "Nb", "codopant": "Zr", "share": 50}, "added_cations_1e14_per_cm2": {"Nb": 3.63, "Zr": 3.63}, "method": "Learned potentials made this structure. NEP89 quenched the two films, and PET-MAD relaxed them, and then, with every mass set to 25 u, melted the middle of the stack at 5000 K, held it at 3200 K for 4.5 ps, cooled it to 1400 K in 9 ps and then to 100 K, and relaxed it. r²SCAN at 500 eV (PAW, Γ point, dipole correction) then relaxed it for up to 12 steps, towards 0.12 eV/Å. Atoms tagged 0 stayed where the potentials put them, and those tagged 2 moved as one body. The undoped stacks' and crystalline oxides' values were calculated beforehand in the DFT code, with the same PAW files. A threshold shift is the vacuum step of a blank, which is the same stack with a layer of HfO₂, less this stack's.", "check_against_measurements": "This method missed its check: for six elements, differences between mean shifts were 0.32 V off, where 0.25 was allowed and predicting no change gives 0.44. That supports a large change's direction, and not its size. The other quantities are unchecked. No measured shift was compared for Nb. No measured shift was compared for Zr.", "limits": "There is no silicon channel, gate metal or fixed charge, and the layer was put at the interface by hand. The potentials have no explicit long-range electrostatics. PET-MAD's energies favour large dipoles more than r²SCAN's do, so it probably exaggerates differences between layers. The slab's free faces can set its gap. The melt's height is fixed by an assumed volume for each oxide, which the added thickness mostly repeats.", "note": "This is one small glass. Its step scatters from glass to glass by 0.6 to 1.2 V, depending on the layer, so only the mean of many is a prediction. A state's shares are as the DFT code divides it among the atoms, and another division would give other shares.", "zero_of_the_shifts": "The blank only adds HfO₂ to HfO₂, which should shift nothing, yet its vacuum step lies 0.26 ± 0.05 V from that of the stack with no layer, for an unknown cause. So the zero of these shifts is unsure by about that much, and those from the blank were mostly more negative than the measured ones. This layer's mean shift is negative from the blank and positive from the stack with no layer, so the calculation doesn't show which way it moves a threshold.", "threshold_shift_of_all_cells_V": {"mean": -0.132, "standard_error": 0.067, "cells": 126, "mean_from_the_stack_with_no_layer": 0.133}, "r2SCAN": {"vacuum_step_hafnia_less_silica_eV": -1.69, "slab_gap_eV": 3.141, "highest_filled_state_shares": {"O": 0.95, "Si": 0.0, "Hf": 0.04, "Zr": 0.0, "Nb": 0.0}, "lowest_empty_state_shares": {"O": 0.32, "Si": 0.0, "Hf": 0.05, "Zr": 0.03, "Nb": 0.59}, "threshold_shift_V": -0.0, "largest_force_left_eV_per_angstrom": 0.066, "dopants": {"Nb": {"effective_coordination_number": 4.39, "oxygen_bond_angstrom": 1.918, "share_of_its_oxygens_on_Si": 0.11, "share_of_its_oxygens_on_Hf": 0.56}, "Zr": {"effective_coordination_number": 5.56, "oxygen_bond_angstrom": 2.09, "share_of_its_oxygens_on_Si": 0.37, "share_of_its_oxygens_on_Hf": 0.37}}, "Si_O_Si_bridges": 43, "oxygens_on_one_Si": 10, "O_O_bonds": 0}, "structure_from_the_learned_potentials": {"cell_angstrom": [10.5, 10.5, 29.0], "elements": "O O O O O O O O O Si O O Si Si O Si Si Si O O O O O O O Si O O O O O Si O O O O O O O O O O Si Si Si O Si O O O Si O O O Si Si O O Si Si Si O Si O Si Si O O Si O Si Si O Hf O O O O O O O Hf Hf O O O Hf Hf O Hf O O O Hf Hf O Hf O O O Hf O O O O O O Hf O O O O Hf O O Hf O Hf Hf O O O O Hf O Hf O O O O O Hf O Hf Hf O Hf Hf O Hf O Hf O O O Zr O Nb O O Nb O Nb O Zr O O O O O O O O Nb O O Zr O Zr O", "tags": "10010001001010111010110111011000110111100011001000000010111011111011000022212112122111212112221111111212121121222111112212211211122222122122212211111111111111111111111111", "positions_angstrom": [[1.224, 2.445, 9.799], [7.977, 2.748, 6.644], [0.426, 9.484, 7.226], [3.432, 6.93, 14.774], [2.584, 2.646, 5.516], [4.185, 0.449, 5.978], [9.515, 9.741, 5.04], [1.738, 5.775, 9.74], [2.039, 4.202, 7.543], [7.746, 1.691, 7.839], [10.444, 9.884, 11.952], [6.371, 1.012, 7.383], [2.549, 1.605, 9.294], [0.568, 9.525, 5.6], [7.272, 7.178, 14.307], [5.42, 5.491, 9.333], [1.429, 5.779, 11.336], [9.56, 9.828, 8.014], [5.434, 9.583, 10.491], [1.297, 8.131, 5.102], [8.678, 6.184, 9.825], [3.552, 8.138, 9.782], [8.597, 4.931, 5.402], [8.445, 8.264, 11.533], [7.629, 2.307, 9.286], [0.501, 2.812, 11.223], [0.085, 3.268, 6.014], [7.903, 5.827, 12.207], [6.467, 2.456, 11.434], [8.351, 9.051, 7.258], [9.152, 0.88, 7.844], [5.559, 10.349, 6.636], [3.954, 2.421, 9.867], [0.044, 6.627, 11.635], [2.138, 6.81, 7.278], [1.023, 1.771, 12.337], [9.664, 9.401, 9.545], [4.294, 2.874, 12.571], [1.039, 4.254, 11.731], [9.245, 4.48, 7.986], [2.243, 1.184, 7.669], [7.773, 6.522, 7.354], [8.931, 6.71, 11.32], [3.977, 6.742, 13.273], [9.147, 3.828, 6.478], [1.614, 5.299, 5.22], [4.946, 3.054, 11.058], [8.038, 7.598, 5.017], [1.598, 0.23, 5.267], [6.657, 4.666, 8.613], [1.607, 3.85, 6.024], [4.051, 5.562, 8.536], [10.165, 6.702, 6.382], [6.602, 9.758, 5.496], [7.922, 2.001, 10.824], [1.216, 6.734, 5.943], [2.373, 10.016, 12.889], [3.95, 9.408, 16.692], [5.085, 8.511, 9.291], [2.69, 1.112, 6.099], [6.929, 5.756, 13.501], [2.731, 6.355, 12.221], [9.148, 9.65, 11.052], [4.664, 8.22, 12.885], [0.96, 0.248, 12.858], [8.066, 5.465, 8.534], [5.132, 4.632, 10.693], [8.145, 0.419, 11.138], [8.619, 6.443, 5.981], [5.19, 9.317, 7.867], [2.451, 5.576, 8.291], [8.099, 9.102, 5.647], [5.539, 3.93, 22.166], [4.069, 7.43, 23.553], [2.774, 2.183, 23.928], [1.26, 6.061, 16.449], [5.216, 9.18, 23.979], [6.832, 5.664, 20.165], [1.305, 3.965, 18.46], [8.069, 3.932, 21.976], [4.265, 3.952, 18.302], [6.656, 5.68, 22.457], [1.405, 2.183, 22.453], [1.368, 0.21, 18.497], [9.338, 5.584, 19.717], [8.994, 5.507, 16.279], [1.406, 9.182, 22.451], [10.446, 5.471, 17.827], [10.467, 2.18, 23.98], [2.854, 0.427, 19.905], [1.855, 9.185, 20.46], [2.775, 9.185, 23.926], [2.773, 5.686, 23.927], [4.069, 0.43, 23.556], [8.238, 3.877, 19.795], [1.594, 2.142, 20.246], [2.833, 4.044, 19.841], [3.196, 1.47, 15.132], [4.126, 2.169, 20.209], [5.732, 2.734, 15.61], [2.562, 7.506, 16.48], [2.819, 7.432, 21.969], [9.166, 9.169, 16.305], [5.214, 5.679, 23.979], [9.341, 2.16, 20.084], [8.024, 5.683, 23.932], [6.815, 2.089, 20.226], [5.344, 2.218, 18.688], [0.289, 3.933, 22.167], [4.198, 9.275, 19.462], [0.29, 7.432, 22.166], [10.468, 9.182, 23.979], [9.32, 7.432, 23.559], [0.944, 1.729, 16.604], [9.338, 3.627, 17.92], [5.466, 5.609, 18.546], [7.972, 10.154, 14.054], [10.417, 9.17, 18.02], [4.068, 3.929, 23.557], [8.069, 0.432, 21.974], [9.426, 9.137, 19.808], [8.025, 2.184, 23.934], [8.071, 7.431, 21.974], [0.242, 2.144, 18.585], [1.652, 5.744, 20.34], [6.657, 2.182, 22.459], [4.11, 5.753, 20.061], [6.99, 9.179, 20.37], [6.344, 8.828, 16.03], [2.819, 0.432, 21.97], [5.541, 0.432, 22.166], [9.322, 0.43, 23.557], [0.29, 0.432, 22.162], [1.404, 5.683, 22.453], [2.789, 7.401, 19.849], [5.216, 2.181, 23.983], [6.657, 9.181, 22.456], [8.098, 0.367, 19.798], [5.543, 7.431, 22.165], [9.319, 3.931, 23.56], [8.025, 9.184, 23.931], [8.183, 7.455, 19.854], [2.817, 3.932, 21.972], [10.466, 5.682, 23.981], [9.343, 2.759, 11.186], [3.568, 9.438, 11.279], [0.21, 0.375, 14.327], [9.128, 0.317, 15.313], [2.638, 0.248, 10.139], [5.395, 0.379, 13.784], [4.734, 2.018, 14.253], [8.448, 1.99, 15.723], [2.338, 0.543, 16.606], [5.893, 7.069, 9.453], [7.771, 7.208, 16.452], [6.317, 0.294, 18.28], [3.642, 1.145, 17.944], [1.455, 9.337, 16.306], [6.444, 5.696, 16.666], [1.415, 7.716, 18.371], [4.038, 7.103, 17.904], [9.329, 0.546, 18.093], [9.256, 7.352, 17.986], [5.312, 9.171, 17.933], [5.302, 5.762, 13.232], [6.665, 7.654, 18.31], [6.258, 9.052, 14.086], [6.791, 3.733, 18.254], [7.668, 3.891, 16.214], [7.357, 4.458, 14.322]]}, "structure_after_r2SCAN": {"cell_angstrom": [10.5, 10.5, 29.0], "elements": "O O O O O O O O O Si O O Si Si O Si Si Si O O O O O O O Si O O O O O Si O O O O O O O O O O Si Si Si O Si O O O Si O O O Si Si O O Si Si Si O Si O Si Si O O Si O Si Si O Hf O O O O O O O Hf Hf O O O Hf Hf O Hf O O O Hf Hf O Hf O O O Hf O O O O O O Hf O O O O Hf O O Hf O Hf Hf O O O O Hf O Hf O O O O O Hf O Hf Hf O Hf Hf O Hf O Hf O O O Zr O Nb O O Nb O Nb O Zr O O O O O O O O Nb O O Zr O Zr O", "tags": "10010001001010111010110111011000110111100011001000000010111011111011000022212112122111212112221111111212121121222111112212211211122222122122212211111111111111111111111111", "positions_angstrom": [[1.094, 2.359, 9.787], [7.977, 2.748, 6.644], [0.426, 9.484, 7.226], [3.108, 6.705, 14.587], [2.584, 2.646, 5.516], [4.185, 0.449, 5.978], [9.515, 9.741, 5.04], [1.612, 5.723, 9.677], [2.039, 4.202, 7.543], [7.746, 1.691, 7.839], [10.25, 9.846, 11.906], [6.371, 1.012, 7.383], [2.456, 1.575, 9.287], [0.568, 9.525, 5.6], [6.988, 7.04, 14.088], [5.414, 5.468, 9.337], [1.245, 5.696, 11.252], [9.56, 9.828, 8.014], [5.296, 9.513, 10.532], [1.297, 8.131, 5.102], [8.663, 6.206, 9.794], [3.464, 8.104, 9.652], [8.597, 4.931, 5.402], [8.282, 8.2, 11.524], [7.593, 2.318, 9.276], [0.377, 2.706, 11.218], [0.085, 3.268, 6.014], [7.723, 5.702, 12.075], [6.331, 2.346, 11.393], [8.351, 9.051, 7.258], [9.152, 0.88, 7.844], [5.559, 10.349, 6.636], [3.846, 2.387, 9.833], [-0.108, 6.551, 11.648], [2.138, 6.81, 7.278], [0.926, 1.676, 12.335], [9.591, 9.328, 9.526], [4.128, 2.817, 12.504], [0.884, 4.176, 11.674], [9.245, 4.48, 7.986], [2.243, 1.184, 7.669], [7.773, 6.522, 7.354], [8.791, 6.654, 11.315], [3.751, 6.644, 13.125], [9.147, 3.828, 6.478], [1.614, 5.299, 5.22], [4.844, 2.989, 11.018], [8.038, 7.598, 5.017], [1.598, 0.23, 5.267], [6.657, 4.666, 8.613], [1.607, 3.85, 6.024], [4.051, 5.562, 8.536], [10.165, 6.702, 6.382], [6.602, 9.758, 5.496], [7.799, 1.92, 10.806], [1.216, 6.734, 5.943], [2.16, 9.836, 12.836], [3.487, 9.223, 16.296], [5.02, 8.484, 9.273], [2.69, 1.112, 6.099], [6.652, 5.612, 13.297], [2.546, 6.312, 12.055], [8.985, 9.575, 10.998], [4.43, 8.117, 12.795], [0.782, 0.142, 12.832], [8.066, 5.465, 8.534], [5.097, 4.551, 10.648], [7.954, 0.316, 11.027], [8.619, 6.443, 5.981], [5.19, 9.317, 7.867], [2.451, 5.576, 8.291], [8.099, 9.102, 5.647], [4.926, 3.722, 21.795], [3.456, 7.222, 23.183], [2.16, 1.975, 23.558], [0.792, 5.806, 16.105], [4.602, 8.972, 23.608], [6.257, 5.491, 19.829], [0.792, 3.738, 18.104], [7.455, 3.723, 21.605], [3.715, 3.793, 17.918], [6.042, 5.472, 22.086], [0.792, 1.975, 22.083], [0.783, 0.046, 18.15], [8.77, 5.376, 19.455], [8.55, 5.366, 16.019], [0.793, 8.974, 22.08], [10.003, 5.318, 17.549], [9.854, 1.972, 23.609], [2.293, 0.225, 19.528], [1.234, 8.97, 20.059], [2.161, 8.977, 23.555], [2.159, 5.478, 23.557], [3.456, 0.222, 23.185], [7.683, 3.687, 19.477], [1.013, 1.943, 19.909], [2.309, 3.828, 19.477], [2.718, 1.335, 14.836], [3.548, 1.969, 19.755], [5.241, 2.472, 15.665], [2.06, 7.274, 16.154], [2.206, 7.224, 21.598], [8.748, 8.913, 16.072], [4.601, 5.471, 23.608], [8.741, 1.902, 19.715], [7.41, 5.475, 23.562], [6.208, 1.888, 19.845], [4.79, 2.048, 18.217], [-0.324, 3.724, 21.796], [3.613, 9.11, 19.089], [-0.323, 7.224, 21.795], [9.854, 8.974, 23.608], [8.707, 7.223, 23.188], [0.297, 1.559, 16.283], [8.813, 3.468, 17.637], [4.94, 5.419, 18.185], [7.786, 10.108, 13.975], [9.929, 8.915, 17.781], [3.455, 3.721, 23.186], [7.456, 0.224, 21.604], [8.807, 9.022, 19.463], [7.412, 1.975, 23.563], [7.457, 7.222, 21.604], [-0.32, 1.968, 18.272], [1.077, 5.531, 19.958], [6.043, 1.974, 22.088], [3.556, 5.546, 19.714], [6.374, 8.99, 20.008], [5.946, 8.702, 15.739], [2.206, 0.224, 21.599], [4.928, 0.224, 21.796], [8.708, 0.222, 23.187], [-0.323, 0.224, 21.792], [0.791, 5.475, 22.082], [2.247, 7.184, 19.508], [4.602, 1.972, 23.613], [6.044, 8.973, 22.085], [7.462, 0.175, 19.415], [4.93, 7.222, 21.795], [8.706, 3.723, 23.19], [7.411, 8.976, 23.561], [7.602, 7.253, 19.53], [2.203, 3.724, 21.602], [9.853, 5.474, 23.61], [9.224, 2.621, 11.236], [3.385, 9.332, 11.212], [0.039, 0.201, 14.298], [8.88, 0.272, 15.327], [2.525, 0.217, 10.132], [5.068, 0.273, 13.637], [4.357, 1.869, 14.158], [8.028, 1.896, 15.439], [1.723, 0.374, 16.211], [5.85, 7.055, 9.494], [7.344, 7.068, 16.194], [5.758, 0.11, 17.911], [3.029, 0.956, 17.524], [0.99, 9.087, 16.078], [5.977, 5.533, 16.353], [0.846, 7.386, 18.042], [3.516, 6.935, 17.586], [8.772, 0.377, 17.587], [8.76, 7.135, 17.772], [4.768, 8.968, 17.561], [5.043, 5.66, 13.024], [6.133, 7.461, 17.988], [6.099, 9.002, 13.824], [6.253, 3.585, 17.962], [7.232, 3.751, 15.988], [6.939, 4.247, 14.076]]}, "run_times": ["melt and quench of 2 cells with the learned potential PET-MAD, 64 runs (170 atoms): 2,002 to 7,638 s each on 4 vCPUs (AMD EPYC, Intel Xeon).", "r²SCAN relaxation, 128 runs (170 atoms): 120 to 1,322 s each on 16 vCPUs (AMD EPYC, Intel Xeon).", "HSE06 single point, 4 runs (170 atoms): 693 to 792 s each on 16 vCPUs (AMD EPYC)."]}